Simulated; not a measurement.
{"formula": "K2HBO2", "space_group": "Cmc2_1", "property": "spin–orbit splittings at the band edges", "method": {"name": "r²SCAN with spin–orbit coupling", "program": "dft", "known_error": "In our tests on 11 semiconductors with no atom heavier than tellurium, r²SCAN's split-off energies were typically 5% under the measured ones (in Carrier and Wei, arXiv:cond-mat/0403409), while its gaps are usually too narrow, and its spin splittings have had only one test against measurement (Sakano et al., arXiv:1205.3005)."}, "notes": ["The bands, and so the gap, were made self-consistent with spin–orbit coupling, with no atom moved.", "Coordinates of k are in the reciprocal axes of the conventional cell.", "The remaining notes are on the crystal's structure and ground state.", "The gap in r²SCAN is typically 20 to 30% too narrow, by our tests."], "structure": {"cell": {"a": 11.071, "b": 5.803, "c": 5.676}, "sites": [["K", "8b", 0.1501, 0.2466, 0], ["H", "4a", 0, 0.4352, 0.3127], ["B", "4a", 0, 0.2762, 0.4677], ["O", "8b", 0.1114, 0.2075, 0.5304]], "relaxed_in": "r²SCAN", "starting_structure": "a calculated one from the Alexandria database"}, "values": {"r²SCAN_gap_without_the_coupling_eV": 5.22, "r²SCAN_gap_with_the_coupling_eV": 5.22, "valence_top_at": "near k = (0.08, 0.54, 0)", "conduction_bottom_at": "near k = (0, 0.25, 0)", "valence_spin_splitting_meV": 2, "conduction_spin_splitting_meV": 1}, "ground_state": {"method": "r²SCAN", "program": "dft", "energy_above_hull_meV_per_atom": 54, "magnetic_order": "none"}, "notes_on_the_results": {"notes": ["Without the coupling, neither edge is a threefold level that lies clear of the other bands, so no split-off energy is given.", "Spins at the valence edge: the band's two branches lie 2.2 meV apart. The edge is a valley away from the k-points at which time reversal makes them meet, so it has no linear coefficient.", "Spins at the conduction edge: the band's two branches lie within 1 meV of each other. The edge is a valley away from the k-points at which time reversal makes them meet, so it has no linear coefficient."]}, "run_times": {"this_property": ["r²SCAN+SOC single point with band energies (12 atoms, 48 k-points, with a search for the band edges over many further k-points): 35 s on 16 vCPUs (Intel Xeon)."]}}